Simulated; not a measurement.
{"formula": "Pb2O3", "space_group": "R-3", "property": "point defect", "of": {"defect": "F on O's site"}, "method": {"name": "HSE06 supercell at one k-point, with the atoms held where r²SCAN+rVV10 left them after a search in PBEsol, and corrected for its size", "program": "VASP 6.6.1, with our DFT code for the band gap and the permittivities, and pydefect 0.10.1 for the correction"}, "notes": ["Charges from +1 to −1 were calculated, in a supercell of 60 atoms whose images lie 10.6 Å apart. There, at one mean-value k-point, away from Γ, VASP relaxed eleven defect structures with PBEsol, and then, with r²SCAN+rVV10, the best at each charge that the defect held. A relaxation stops, often at its first step in the second functional, once it is predicted to gain under 4 meV more in the first or 8 meV in the second, and that gain is counted. One that runs out of steps may have up to 50 meV left. The size correction (after Kumagai and Oba) uses a static permittivity of 15.2 to 15.6 by axis.", "Only the nearest neighbours are listed, so longer bonds may be left out.", "The remaining notes are on the crystal's structure and ground state.", "The gap in r²SCAN+rVV10 is typically 20 to 30% too narrow, by our tests."], "caution": "Some of these results are doubtful; see the notes after them.", "values": {"host_band_gap_eV": 2.28, "stable_charges": null, "transition_levels": [{"charges": "+1/-1", "above_valence_band_eV": null, "below_conduction_band_eV": null}]}, "structure": {"cell": {"a": 5.712, "c": 17.947}, "sites": [["Pb", "6c", 0, 0, 0.1242], ["Pb", "6c", 0, 0, 0.3381], ["O", "18f", 0.0082, 0.3648, 0.9338]], "relaxed_in": "r²SCAN+rVV10", "starting_structure": "a calculated one from the Open Quantum Materials Database"}, "ground_state": {"method": "r²SCAN+rVV10", "program": "our DFT code", "energy_above_hull_meV_per_atom": 38, "magnetic_order": "none"}, "notes_on_the_results": {"notes": ["VASP then ran HSE06 on four of the defect's structures and on the perfect cell, with the atoms held. Those are the states that were stable in r²SCAN or might become so, and the hybrid hasn't tested any other charge. The valence-band top is the perfect cell's highest level, moved by r²SCAN's step from its k-point to the true top, and the gap of 2.3 eV is HSE06's by our DFT code. These values leave out spin–orbit coupling, which narrows the ground state's gap by 0.06 eV.", "As the Fermi level rises through the gap, the defect's charge seems to go from +1 to −1. (+1/−1) isn't settled: at a charge of 0, the study in r²SCAN, with self-interaction taken out, traps its electron, and the hybrid binds it less than that study does, and by under 0.6 eV if at all, on a structure from that study. Whatever that state's energy, the charges +1 and −1 cross 1.72 eV above the valence-band top and 0.56 eV below the conduction-band bottom, so the donor level is at least that deep. The charge of −1 may not be stable at all, since the state at a charge of 0 may lie lower.", "Counting from the valence-band top, the study from r²SCAN+rVV10's energies, in the same gap, has (+1/−1) at 1.62 eV.", "At a charge of +1, it has 3 Pb at 2.31 to 2.49 Å, where O had 3 Pb at 2.17 to 2.31 Å. At a charge of −1, it has 4 Pb at 2.35 to 2.71 Å and 1 O at 2.78 Å, where O had 3 Pb at 2.17 to 2.31 Å, and lies 0.7 Å off the site.", "These further numbers aren't settled. A state at a charge of 0 isn't counted, since a carrier is bound less than in r²SCAN with its self-interaction taken out. If it is counted, then by HSE06's own states, at +1, 0 and −1, the metastable (+1/0) lies 0.26 eV below the conduction-band bottom.", "The remaining notes are on the crystal's structure and ground state.", "The crystal lies 38 meV per atom above another structure of this formula, one from the Materials Project in space group P2_1/c."], "on_the_method": {"known_error": "Twenty donors' levels were 0.13 eV from measured ones on average, but the eight deeper than 0.1 eV were 0.3 off and the worst 1.2."}}, "run_times": {"this_property": ["Our DFT code, r²SCAN single point, 2 runs (10 atoms): 4 s (4×4×4 k-mesh) and 11 s (245 k-points) on 4 vCPUs (AMD EPYC).", "Our DFT code, r²SCAN single point with band energies, 4 runs (10 atoms): from 5 s (100 k-points, bands at 4 k-points) to 10 s (4×4×4 k-mesh, bands at 72 k-points) on 4 vCPUs (AMD EPYC), summing to 29 s.", "Our DFT code, HSE06 single point with band energies (10 atoms, 4×4×4 k-mesh, bands at 4 k-points): 57 s on 16 vCPUs (AMD EPYC).", "Our DFT code, r²SCAN DFPT Γ-point phonons, permittivity and Born charges with their ground state (10 atoms, 98 k-points, further k-points of its own for the field's response): 32 s on 16 vCPUs (AMD EPYC).", "pydefect, finite-size charge corrections, 21 runs: 2 to 3 s each on 4 vCPUs (AMD EPYC), summing to 53 s.", "Its runs, timed or not, include those on the perfect crystal, and the semilocal search for the defect's structures."]}}